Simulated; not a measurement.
{"formula": "PdH", "space_group": "Fm-3m", "property": "a first look at the mean thermal expansion and, from orthorhombic up, each axis's", "method": {"name": "quasi-harmonic phonons in a learned potential, starting from the crystal as relaxed in r²SCAN", "program": "the learned potential PET-OMAD", "settings": {"potential": "PET-OMAD"}, "in_general": "The potential, not DFT, relaxes the crystal, whose phonons are calculated with it pulled and pushed. Grüneisen's relation gives the expansion, at the volume of 0 K. A potential's phonons can change erratically with strain. Which axis expands most is often wrong. The potential gives the forces and stresses. Our own scripts relax the crystal and take its compliance and force constants by finite differences, phonopy interpolates those, and the scripts sum over the modes."}, "caution": "Some of these results are doubtful; see the notes after them.", "values": {"mean_linear_thermal_expansion_at_300_K_by_a_learned_potential_in_10⁻⁶/K": null, "mean_linear_thermal_expansion_from_300_to_1000_K_by_a_learned_potential_in_10⁻⁶/K": null, "mean_Grüneisen_parameter_at_300_K_by_a_learned_potential": null, "thermal_pressure_coefficient_at_300_K_by_a_learned_potential_in_MPa/K": null, "Reuss_bulk_modulus_at_300_K_by_a_learned_potential_in_GPa": null, "heat_capacity_at_constant_pressure_at_300_K_by_a_learned_potential_in_J/(K·mol_of_atoms)": null, "thermal_expansion_along_a_at_300_K_by_a_learned_potential_in_10⁻⁶/K": null, "thermal_expansion_along_b_at_300_K_by_a_learned_potential_in_10⁻⁶/K": null, "thermal_expansion_along_c_at_300_K_by_a_learned_potential_in_10⁻⁶/K": null}, "structure": {"cell": {"a": 4.101}, "sites": [["Pd", "4a", 0, 0, 0], ["H", "4b", 0.5, 0.5, 0.5]], "relaxed_in": "r²SCAN", "starting_structure": "a measured one from the Crystallography Open Database"}, "notes_on_the_results": {"notes": ["Thermal expansion, quasi-harmonic to first order, in the learned potential PET-OMAD, which learned PBEsol: not settled, since on a structure that the potential relaxed and DFT didn't, the crystal's phonons, averaged over its pulls and pushes, have an imaginary mode of 47i cm⁻¹ at q = (0.98, 0.48, 0.02), which has 100% of its kinetic energy on H. It may be unstable, or turn so under a slight strain, but a potential can also invent such a mode. Here q is in the reciprocal axes of the conventional cell."]}, "run_times": {"this_calculation": ["The learned potential PET-OMAD, relaxation (2 atoms): 9 s on 4 vCPUs (Intel Xeon).", "The learned potential PET-OMAD, relaxation, and quasi-harmonic phonons in supercells (2-atom unit cell): 24 s on 4 vCPUs (Intel Xeon).", "Together these used 2.2 vCPU-minutes."]}}